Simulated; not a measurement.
{"formula": "Sc2TeO6", "space_group": "P4_2/mnm", "property": "relaxed structure and formation energy", "method": {"name": "r²SCAN", "program": "dft", "known_error": "On oxides and halides in our tests, it missed measured formation enthalpies by 0.07 eV per atom and volumes by 1% on average. Its competing phases and elements may have used any of our builds. Put on one zero, their energies agreed within 0.13 meV per atom in nine of ten, but about one magnetic run in fifty ended in another state."}, "notes": ["A learned potential took the relaxation's first steps, and DFT finished it. No distortion of lower symmetry was looked for, except any that an order of spins or orbitals brings, so the crystal may be unstable against one.", "The values with spin–orbit coupling rest on a further run, with no atom moved. All the others leave it out.", "The hull is built from a list of measured and predicted phases of these elements, in the same method. Most of those were relaxed by a learned potential and then loosely by DFT, which in a few left the potential's cell as it was.", "In our tests the cohesive energies of 22 transition metals missed by 0.4 eV per atom on average, and a compound carries its elements' errors in proportion.", "A label such as O1 counts that element's sites, in the structure's order.", "The formation energy is relative to hcp Sc (ferromagnetic in r²SCAN, unlike the real metal; the moments lower that metal by about 40 meV per Sc atom), trigonal Te and O₂ molecules.", "The gap in r²SCAN is typically 20 to 30% too narrow, by our tests."], "structure": {"cell": {"a": 4.739, "c": 9.46}, "sites": [["Sc", "4e", 0, 0, 0.3351], ["Te", "2a", 0, 0, 0], ["O", "4f", 0.2889, 0.2889, 0], ["O", "8j", 0.3117, 0.3117, 0.3463]], "relaxed_in": "r²SCAN", "before_relaxation": {"source": "a calculated one from the Alexandria database", "space_group": "P4_2/mnm", "cell": {"a": 4.789, "c": 9.55}, "sites": [["Sc", "4e", 0, 0, 0.3353], ["Te", "2a", 0, 0, 0], ["O", "4f", 0.2902, 0.2902, 0], ["O", "8j", 0.3119, 0.3119, 0.3455]]}}, "values": {"formation_energy_eV_per_atom": -2.685, "energy_above_hull_meV_per_atom": 11, "cohesive_energy_eV_per_atom": 5.73, "band_gap_eV": 3.09, "gap_is_direct": true, "least_direct_gap_eV": 3.09, "density_g_per_cm3": 4.9, "volume_Å3_per_atom": 11.8, "magnetic_order": "none", "formation_energy_with_spin_orbit_eV_per_atom": -2.677, "band_gap_with_spin_orbit_eV": 3.1, "least_direct_gap_with_spin_orbit_eV": 3.1, "dimensions_of_bonding": 3, "is_polar": false, "nearest_neighbours_Å": {"Te–O": 1.92, "Sc–O": 2.09}, "neighbours": {"Sc": "6 O (2 at 2.09, 2 at 2.11 and 2 at 2.13 Å) [ScO₆ octahedron, angles 73 to 101°]", "Te": "6 O (4 at 1.92 and 2 at 1.94 Å) [TeO₆ octahedron, angles 82 to 98°]", "O1": "1 Te at 1.94 Å and 2 Sc at 2.11 Å", "O2": "1 Te at 1.92 Å and 2 Sc at 2.09 and 2.13 Å"}, "shortest_distances_of_other_pairs_Å": {"Sc–Sc": 3.12}, "lowest_mixture_of_other_formulas": [{"formula": "Sc6TeO12", "space_group": "R-3", "share_of_atoms": 0.704, "formation_energy_eV_per_atom": -3.33, "structure_is_by_analogy": true}, {"formula": "TeO3", "space_group": "R-3c", "share_of_atoms": 0.296, "formation_energy_eV_per_atom": -0.932, "structure_is_from": "the Materials Project"}], "energy_above_that_mixture_meV_per_atom": -66}, "notes_on_the_results": {"notes": ["Through its 6 O, Sc shares edges with 1 Sc and 1 Te, and corners with 4 Sc (Sc–O–Sc 123°) and 4 Te. Through its 6 O, Te shares edges with 2 Sc, and corners with 8 Sc.", "The crystal lies 11 meV per atom above another structure of this formula, one from the Materials Project in space group P321. That structure has a formation energy of −2.696 eV per atom and 11.8 Å³ per atom, and is listed with 27 atoms in its primitive cell. On its own mesh of k-points, that structure's gap is 3.7 eV in r²SCAN. The Materials Project or the COD lists a sample in that space group.", "No moments survive from a start with parallel spins.", "The band gap is direct, at Γ."]}, "run_times": {"relaxation_and_ground_state": ["The learned potential PET-MAD, first guess at the structure, which DFT may not use (18 atoms): 15 s on 4 vCPUs (AMD EPYC).", "r²SCAN single point, 3 runs (18 atoms): from 6 s (36 k-points) to 13 s (192 k-points) on 4 vCPUs (AMD EPYC), summing to 30 s.", "r²SCAN relaxation (18 atoms, 75 k-points, 5 steps): 11 s on 4 vCPUs (AMD EPYC).", "r²SCAN single point with band energies, 2 runs (18 atoms, 75 k-points): 9 s (bands at 10 k-points) and 15 s (bands at 45 k-points) on 4 vCPUs (AMD EPYC).", "r²SCAN+SOC single point with band energies (18 atoms, 36 k-points, bands at 11 k-points): 8 s on 16 vCPUs (AMD EPYC).", "Together these used 7.5 vCPU-minutes."]}}